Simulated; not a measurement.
{"formula": "GaHfSbO6", "space_group": "P4_2nm", "property": "elastic stiffness", "method": {"name": "r²SCAN, from the stresses under strains of about 1% with the atoms relaxed, at 0 K", "program": "dft", "known_error": "In our tests of r²SCAN on semiconductors and insulators without moments, the bulk modulus was typically 6% from the measured one (167 crystals), and the shear modulus 4%, mostly too high (57)."}, "notes": ["The constants are the independent ones, in Voigt's notation, with x along a and y in the plane of a and b.", "The first three moduli are a polycrystal's, as Hill's means of Reuss's and Voigt's bounds, and they give the sound speeds and the Debye temperature. The hydrostatic bulk modulus is a single crystal's, in the limit of zero pressure. The minimum conductivity is Cahill's estimate of what vibrations alone would carry in the same solid fully disordered, at high temperature, and isn't the crystal's.", "An elastically stable crystal can still have unstable vibrations.", "The values leave out spin–orbit coupling.", "The remaining notes are on the crystal's structure and ground state.", "The gap in r²SCAN is typically 20 to 30% too narrow, by our tests."], "structure": {"cell": {"a": 4.693, "c": 9.307}, "sites": [["Ga", "2a", 0, 0, 0], ["Hf", "2a", 0, 0, 0.3317], ["Sb", "2a", 0, 0, 0.6669], ["O", "4c", 0.1878, 0.1878, 0.8328], ["O", "4c", 0.1988, 0.1988, 0.5064], ["O", "4c", 0.2002, 0.2002, 0.1621]], "relaxed_in": "r²SCAN", "starting_structure": "a calculated one from the Alexandria database"}, "values": {"bulk_modulus_GPa": 216, "shear_modulus_GPa": 107, "young_modulus_GPa": 276, "poisson_ratio": 0.29, "elastically_stable": true, "elastic_constants_GPa": {"C11": 280, "C12": 179, "C13": 151, "C33": 443, "C44": 106, "C66": 204}, "density_g_per_cm3": 7.55, "hydrostatic_bulk_modulus_GPa": 213, "bulk_modulus_bounds_GPa": [213, 219], "shear_modulus_bounds_GPa": [96.5, 118], "universal_anisotropy_index": 1.2, "bulk_over_shear_modulus": 2.01, "young_moduli_along_x_y_z_GPa": [157, 157, 344], "linear_compressibilities_along_x_y_z_per_TPa": [1.85, 1.85, 0.99], "longitudinal_sound_speed_km_per_s": 6.9, "transverse_sound_speed_km_per_s": 3.77, "mean_sound_speed_km_per_s": 4.2, "debye_temperature_K": 556, "minimum_lattice_thermal_conductivity_W_per_m_K": 1.6}, "ground_state": {"method": "r²SCAN", "program": "dft", "energy_above_hull_meV_per_atom": 35, "magnetic_order": "none"}, "run_times": {"this_property": ["r²SCAN relaxation in a fixed cell for the elastic constants, 5 runs (18 atoms, 100 k-points): from 9 s (2 steps) to 41 s (6 steps) on 16 vCPUs (Intel Xeon), summing to 2.4 min."]}}